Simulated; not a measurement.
{"formula": "K4SeS", "space_group": "R-3m", "property": "spin–orbit splittings at the band edges", "method": {"name": "r²SCAN with spin–orbit coupling", "program": "dft", "known_error": "In our tests on 11 semiconductors with no atom heavier than tellurium, r²SCAN's split-off energies were typically 5% under the measured ones (in Carrier and Wei, arXiv:cond-mat/0403409), while its gaps are usually too narrow, and its spin splittings have had only one test against measurement (Sakano et al., arXiv:1205.3005)."}, "notes": ["The bands, and so the gap, were made self-consistent with spin–orbit coupling, with no atom moved.", "The crystal has an inversion, which with time reversal keeps every level twofold, so no band's spins are split.", "Coordinates of k are in the reciprocal axes of the conventional cell.", "The remaining notes are on the crystal's structure and ground state.", "The gap in r²SCAN+rVV10 is typically 20 to 30% too narrow, by our tests."], "values": {"r²SCAN_gap_without_the_coupling_eV": 2.62, "r²SCAN_gap_with_the_coupling_eV": 2.56, "valence_top_at": "zone-boundary point k = (0, 0.5, 1)", "conduction_bottom_at": "Γ", "valence_spin_splitting_meV": 0, "valence_spin_splitting_coefficient_α_eV_Å": 0, "conduction_spin_splitting_meV": 0, "conduction_spin_splitting_coefficient_α_eV_Å": 0}, "structure": {"cell": {"a": 5.299, "c": 25.955}, "sites": [["K", "6c", 0, 0, 0.1275], ["K", "6c", 0, 0, 0.3775], ["Se", "3a", 0, 0, 0], ["S", "3b", 0, 0, 0.5]], "relaxed_in": "r²SCAN+rVV10", "starting_structure": "a calculated one from the Alexandria database"}, "ground_state": {"method": "r²SCAN+rVV10", "program": "dft", "energy_above_hull_meV_per_atom": 2, "magnetic_order": "none"}, "notes_on_the_results": {"notes": ["Without the coupling, neither edge is a threefold level that lies clear of the other bands, so no split-off energy is given."]}, "run_times": {"this_property": ["r²SCAN single point, 2 runs (6 atoms): 5 s (49 k-points) and 11 s (196 k-points) on 4 vCPUs (Intel Xeon).", "r²SCAN single point with band energies, 2 runs (6 atoms, 49 k-points): 7 s (bands at 9 k-points) and 10 s (bands at 36 k-points) on 4 vCPUs (Intel Xeon).", "r²SCAN+SOC single point with band energies (6 atoms, 49 k-points, with a search for the band edges over many further k-points): 7 s on 16 vCPUs (Intel Xeon).", "Together these used 4.1 vCPU-minutes."]}}